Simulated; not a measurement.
{"series": "A molecule breaks one of a surface atom's bonds (the etchant: H₂O; the proton's relay: a group of the surface; the surface: amorphous Si₂N₂O with 1.7 NH₂, 3.4 OH and 3.4 NH per nm²; the site: 1; the atom's end groups: (OH)₂; the atom's bonds to the solid: 2; the earlier steps: 1 × H₂O; the kind of bond: one to the solid)", "what_changes": "the bond", "about": "These values are gathered from the members' own records, and the series may have further members that aren't given here. A pair of members is compared in the methods that have both. The methods disagree on it if two put it in opposite orders, each by more than any stated margin, and it's otherwise too close to tell if one is within that margin. Signs are counted likewise. A percentage is null where the mean size is within the margin. Agreement between methods doesn't show that they're right.", "quantities": [{"quantity": "the barrier from the lowest earlier minimum on the surface to the saddle, in eV", "methods_and_checks": ["Plane-wave PAW DFT on slabs in VASP 6.6.1, with no zero-point terms. A learned potential proposed the structures, r²SCAN+rVV10 converged them, and any other method is a single point on those. Where 17 saddles from the same search were set against experiments, mostly for small molecules on silicon and metals, r²SCAN+rVV10's energy from the gas was off by 0.38 eV on average (70% of their mean size), and too low in 16. Against seven measured activation energies of eliminations from silanes, halodisilanes and germanes in the gas, r²SCAN+rVV10 with zero-point terms was off by 0.18 eV on average (8%), and missed our mark on the changes between like reactions (0.28 eV off, or about 100% of their mean size). On those molecules ωB97M-V (7%) and CCSD(T) (5%) met our marks. The highest step of one atom's removal didn't predict the measured activation energies of eight whole etches of Si and SiO₂, and missed our mark. Three of those, all by halogens or their atoms, had a stage for which no path to a stable product was found, and the other five were off by 0.8 eV on average (about 80%). These checks, and any counts of repeated searches, are from calculations in our DFT code, another code. The quickest 26 of 28 steps that were searched afresh in both codes had the same sort of outcome, though in one a search found only a part of the path. Their r²SCAN+rVV10 barriers and other energies differed by a mean 0.018 eV (under 2%), and by at most 0.05 eV but for two reaction energies (0.13 and 0.28 eV), whose searches probably found different products. The other 2 weren't compared. RPBE has no dispersion term, so can put a state that dispersion binds, as it does a large adsorbed molecule, far too high. The methods' agreement is therefore also counted without it."], "members": [{"member": "to *NH (a back bond)", "note": "Its own record lists a doubt.", "r²SCAN+rVV10": 2.29, "HSE06-D3(BJ)": 2.42, "rev-vdW-DF2": 2.18, "RPBE": 2.49}, {"member": "to *O (a back bond)", "note": "Its own record lists a doubt.", "r²SCAN+rVV10": 2.02, "HSE06-D3(BJ)": 2.09, "rev-vdW-DF2": 1.96, "RPBE": 2.22}], "agreement": {"margin": 0.03, "all methods but RPBE": {"on_each_member's_sign": {"agree": 2, "disagree": 0}, "on_each_pair's_order": {"agree": 1, "disagree": 0}}, "all methods": {"on_each_member's_sign": {"agree": 2, "disagree": 0}, "on_each_pair's_order": {"agree": 1, "disagree": 0}}, "HSE06-D3(BJ) against r²SCAN+rVV10": {"on_each_member's_sign": {"agree": 2, "disagree": 0}, "on_each_pair's_order": {"agree": 1, "disagree": 0}, "mean_difference": 0.1, "mean_absolute_difference_as_percent_of_the_mean_size": 4.6, "mean_absolute_difference_in_changes_between_members_as_percent_of_their_mean_size": 22.2}, "rev-vdW-DF2 against r²SCAN+rVV10": {"on_each_member's_sign": {"agree": 2, "disagree": 0}, "on_each_pair's_order": {"agree": 1, "disagree": 0}, "mean_difference": -0.085, "mean_absolute_difference_as_percent_of_the_mean_size": 3.9, "mean_absolute_difference_in_changes_between_members_as_percent_of_their_mean_size": 18.5}, "RPBE against r²SCAN+rVV10": {"on_each_member's_sign": {"agree": 2, "disagree": 0}, "on_each_pair's_order": {"agree": 1, "disagree": 0}, "mean_difference": 0.2, "mean_absolute_difference_as_percent_of_the_mean_size": 9.3, "mean_absolute_difference_in_changes_between_members_as_percent_of_their_mean_size": 0.0}}}, {"quantity": "the largest rise on the whole way from the reactants to the products, any desorption included, in eV", "methods_and_checks": ["Plane-wave PAW DFT on slabs in VASP 6.6.1, with no zero-point terms. A learned potential proposed the structures, r²SCAN+rVV10 converged them, and any other method is a single point on those. Where 17 saddles from the same search were set against experiments, mostly for small molecules on silicon and metals, r²SCAN+rVV10's energy from the gas was off by 0.38 eV on average (70% of their mean size), and too low in 16. Against seven measured activation energies of eliminations from silanes, halodisilanes and germanes in the gas, r²SCAN+rVV10 with zero-point terms was off by 0.18 eV on average (8%), and missed our mark on the changes between like reactions (0.28 eV off, or about 100% of their mean size). On those molecules ωB97M-V (7%) and CCSD(T) (5%) met our marks. The highest step of one atom's removal didn't predict the measured activation energies of eight whole etches of Si and SiO₂, and missed our mark. Three of those, all by halogens or their atoms, had a stage for which no path to a stable product was found, and the other five were off by 0.8 eV on average (about 80%). These checks, and any counts of repeated searches, are from calculations in our DFT code, another code. The quickest 26 of 28 steps that were searched afresh in both codes had the same sort of outcome, though in one a search found only a part of the path. Their r²SCAN+rVV10 barriers and other energies differed by a mean 0.018 eV (under 2%), and by at most 0.05 eV but for two reaction energies (0.13 and 0.28 eV), whose searches probably found different products. The other 2 weren't compared. RPBE has no dispersion term, so can put a state that dispersion binds, as it does a large adsorbed molecule, far too high. The methods' agreement is therefore also counted without it."], "members": [{"member": "to *NH (a back bond)", "note": "Its own record lists a doubt.", "r²SCAN+rVV10": 2.29, "HSE06-D3(BJ)": 2.42, "rev-vdW-DF2": 2.18, "RPBE": 2.49}, {"member": "to *O (a back bond)", "note": "Its own record lists a doubt.", "r²SCAN+rVV10": 2.02, "HSE06-D3(BJ)": 2.09, "rev-vdW-DF2": 1.96, "RPBE": 2.22}], "agreement": {"margin": 0.03, "all methods but RPBE": {"on_each_member's_sign": {"agree": 2, "disagree": 0}, "on_each_pair's_order": {"agree": 1, "disagree": 0}}, "all methods": {"on_each_member's_sign": {"agree": 2, "disagree": 0}, "on_each_pair's_order": {"agree": 1, "disagree": 0}}, "HSE06-D3(BJ) against r²SCAN+rVV10": {"on_each_member's_sign": {"agree": 2, "disagree": 0}, "on_each_pair's_order": {"agree": 1, "disagree": 0}, "mean_difference": 0.1, "mean_absolute_difference_as_percent_of_the_mean_size": 4.6, "mean_absolute_difference_in_changes_between_members_as_percent_of_their_mean_size": 22.2}, "rev-vdW-DF2 against r²SCAN+rVV10": {"on_each_member's_sign": {"agree": 2, "disagree": 0}, "on_each_pair's_order": {"agree": 1, "disagree": 0}, "mean_difference": -0.085, "mean_absolute_difference_as_percent_of_the_mean_size": 3.9, "mean_absolute_difference_in_changes_between_members_as_percent_of_their_mean_size": 18.5}, "RPBE against r²SCAN+rVV10": {"on_each_member's_sign": {"agree": 2, "disagree": 0}, "on_each_pair's_order": {"agree": 1, "disagree": 0}, "mean_difference": 0.2, "mean_absolute_difference_as_percent_of_the_mean_size": 9.3, "mean_absolute_difference_in_changes_between_members_as_percent_of_their_mean_size": 0.0}}}, {"quantity": "the saddle's energy from the gas, in eV", "methods_and_checks": ["Plane-wave PAW DFT on slabs in VASP 6.6.1, with no zero-point terms. A learned potential proposed the structures, r²SCAN+rVV10 converged them, and any other method is a single point on those. Where 17 saddles from the same search were set against experiments, mostly for small molecules on silicon and metals, r²SCAN+rVV10's energy from the gas was off by 0.38 eV on average (70% of their mean size), and too low in 16. Against seven measured activation energies of eliminations from silanes, halodisilanes and germanes in the gas, r²SCAN+rVV10 with zero-point terms was off by 0.18 eV on average (8%), and missed our mark on the changes between like reactions (0.28 eV off, or about 100% of their mean size). On those molecules ωB97M-V (7%) and CCSD(T) (5%) met our marks. The highest step of one atom's removal didn't predict the measured activation energies of eight whole etches of Si and SiO₂, and missed our mark. Three of those, all by halogens or their atoms, had a stage for which no path to a stable product was found, and the other five were off by 0.8 eV on average (about 80%). These checks, and any counts of repeated searches, are from calculations in our DFT code, another code. The quickest 26 of 28 steps that were searched afresh in both codes had the same sort of outcome, though in one a search found only a part of the path. Their r²SCAN+rVV10 barriers and other energies differed by a mean 0.018 eV (under 2%), and by at most 0.05 eV but for two reaction energies (0.13 and 0.28 eV), whose searches probably found different products. The other 2 weren't compared. RPBE has no dispersion term, so can put a state that dispersion binds, as it does a large adsorbed molecule, far too high. The methods' agreement is therefore also counted without it."], "members": [{"member": "to *NH (a back bond)", "note": "Its own record lists a doubt.", "r²SCAN+rVV10": 1.54, "HSE06-D3(BJ)": 1.69, "rev-vdW-DF2": 1.45, "RPBE": 2.05}, {"member": "to *O (a back bond)", "note": "Its own record lists a doubt.", "r²SCAN+rVV10": 1.27, "HSE06-D3(BJ)": 1.36, "rev-vdW-DF2": 1.24, "RPBE": 1.79}], "agreement": {"margin": 0.03, "all methods but RPBE": {"on_each_member's_sign": {"agree": 2, "disagree": 0}, "on_each_pair's_order": {"agree": 1, "disagree": 0}}, "all methods": {"on_each_member's_sign": {"agree": 2, "disagree": 0}, "on_each_pair's_order": {"agree": 1, "disagree": 0}}, "HSE06-D3(BJ) against r²SCAN+rVV10": {"on_each_member's_sign": {"agree": 2, "disagree": 0}, "on_each_pair's_order": {"agree": 1, "disagree": 0}, "mean_difference": 0.12, "mean_absolute_difference_as_percent_of_the_mean_size": 8.5, "mean_absolute_difference_in_changes_between_members_as_percent_of_their_mean_size": 22.2}, "rev-vdW-DF2 against r²SCAN+rVV10": {"on_each_member's_sign": {"agree": 2, "disagree": 0}, "on_each_pair's_order": {"agree": 1, "disagree": 0}, "mean_difference": -0.06, "mean_absolute_difference_as_percent_of_the_mean_size": 4.3, "mean_absolute_difference_in_changes_between_members_as_percent_of_their_mean_size": 22.2}, "RPBE against r²SCAN+rVV10": {"on_each_member's_sign": {"agree": 2, "disagree": 0}, "on_each_pair's_order": {"agree": 1, "disagree": 0}, "mean_difference": 0.515, "mean_absolute_difference_as_percent_of_the_mean_size": 36.7, "mean_absolute_difference_in_changes_between_members_as_percent_of_their_mean_size": 3.7}}}, {"quantity": "the adsorption energy, in eV", "methods_and_checks": ["Plane-wave PAW DFT on slabs in VASP 6.6.1, with no zero-point terms. A learned potential proposed the structures, r²SCAN+rVV10 converged them, and any other method is a single point on those. Where 17 saddles from the same search were set against experiments, mostly for small molecules on silicon and metals, r²SCAN+rVV10's energy from the gas was off by 0.38 eV on average (70% of their mean size), and too low in 16. Against seven measured activation energies of eliminations from silanes, halodisilanes and germanes in the gas, r²SCAN+rVV10 with zero-point terms was off by 0.18 eV on average (8%), and missed our mark on the changes between like reactions (0.28 eV off, or about 100% of their mean size). On those molecules ωB97M-V (7%) and CCSD(T) (5%) met our marks. The highest step of one atom's removal didn't predict the measured activation energies of eight whole etches of Si and SiO₂, and missed our mark. Three of those, all by halogens or their atoms, had a stage for which no path to a stable product was found, and the other five were off by 0.8 eV on average (about 80%). These checks, and any counts of repeated searches, are from calculations in our DFT code, another code. The quickest 26 of 28 steps that were searched afresh in both codes had the same sort of outcome, though in one a search found only a part of the path. Their r²SCAN+rVV10 barriers and other energies differed by a mean 0.018 eV (under 2%), and by at most 0.05 eV but for two reaction energies (0.13 and 0.28 eV), whose searches probably found different products. The other 2 weren't compared. RPBE has no dispersion term, so can put a state that dispersion binds, as it does a large adsorbed molecule, far too high. The methods' agreement is therefore also counted without it."], "members": [{"member": "to *NH (a back bond)", "note": "Its own record lists a doubt.", "r²SCAN+rVV10": -0.75, "HSE06-D3(BJ)": -0.73, "rev-vdW-DF2": -0.73, "RPBE": -0.43}, {"member": "to *O (a back bond)", "note": "Its own record lists a doubt.", "r²SCAN+rVV10": -0.75, "HSE06-D3(BJ)": -0.73, "rev-vdW-DF2": -0.73, "RPBE": -0.43}], "agreement": {"margin": 0.03, "all methods but RPBE": {"on_each_member's_sign": {"agree": 2, "disagree": 0}, "on_each_pair's_order": {"agree": 0, "disagree": 0, "too_close_to_tell": 1}}, "all methods": {"on_each_member's_sign": {"agree": 2, "disagree": 0}, "on_each_pair's_order": {"agree": 0, "disagree": 0, "too_close_to_tell": 1}}, "HSE06-D3(BJ) against r²SCAN+rVV10": {"on_each_member's_sign": {"agree": 2, "disagree": 0}, "on_each_pair's_order": {"agree": 0, "disagree": 0, "too_close_to_tell": 1}, "mean_difference": 0.02, "mean_absolute_difference_as_percent_of_the_mean_size": 2.7, "mean_absolute_difference_in_changes_between_members_as_percent_of_their_mean_size": null}, "rev-vdW-DF2 against r²SCAN+rVV10": {"on_each_member's_sign": {"agree": 2, "disagree": 0}, "on_each_pair's_order": {"agree": 0, "disagree": 0, "too_close_to_tell": 1}, "mean_difference": 0.02, "mean_absolute_difference_as_percent_of_the_mean_size": 2.7, "mean_absolute_difference_in_changes_between_members_as_percent_of_their_mean_size": null}, "RPBE against r²SCAN+rVV10": {"on_each_member's_sign": {"agree": 2, "disagree": 0}, "on_each_pair's_order": {"agree": 0, "disagree": 0, "too_close_to_tell": 1}, "mean_difference": 0.32, "mean_absolute_difference_as_percent_of_the_mean_size": 42.7, "mean_absolute_difference_in_changes_between_members_as_percent_of_their_mean_size": null}}}, {"quantity": "the reaction energy, in eV", "methods_and_checks": ["Plane-wave PAW DFT on slabs in VASP 6.6.1, with no zero-point terms. A learned potential proposed the structures, r²SCAN+rVV10 converged them, and any other method is a single point on those. Where 17 saddles from the same search were set against experiments, mostly for small molecules on silicon and metals, r²SCAN+rVV10's energy from the gas was off by 0.38 eV on average (70% of their mean size), and too low in 16. Against seven measured activation energies of eliminations from silanes, halodisilanes and germanes in the gas, r²SCAN+rVV10 with zero-point terms was off by 0.18 eV on average (8%), and missed our mark on the changes between like reactions (0.28 eV off, or about 100% of their mean size). On those molecules ωB97M-V (7%) and CCSD(T) (5%) met our marks. The highest step of one atom's removal didn't predict the measured activation energies of eight whole etches of Si and SiO₂, and missed our mark. Three of those, all by halogens or their atoms, had a stage for which no path to a stable product was found, and the other five were off by 0.8 eV on average (about 80%). These checks, and any counts of repeated searches, are from calculations in our DFT code, another code. The quickest 26 of 28 steps that were searched afresh in both codes had the same sort of outcome, though in one a search found only a part of the path. Their r²SCAN+rVV10 barriers and other energies differed by a mean 0.018 eV (under 2%), and by at most 0.05 eV but for two reaction energies (0.13 and 0.28 eV), whose searches probably found different products. The other 2 weren't compared. RPBE has no dispersion term, so can put a state that dispersion binds, as it does a large adsorbed molecule, far too high. The methods' agreement is therefore also counted without it."], "members": [{"member": "to *NH (a back bond)", "note": "Its own record lists a doubt. It's to the lowest product found. The path's own is +0.86 eV in r²SCAN+rVV10.", "r²SCAN+rVV10": 0.68, "HSE06-D3(BJ)": 0.82, "rev-vdW-DF2": 0.74, "RPBE": 1.24}, {"member": "to *O (a back bond)", "note": "Its own record lists a doubt. It's to the lowest product found. The path's own is +0.31 eV in r²SCAN+rVV10.", "r²SCAN+rVV10": -0.21, "HSE06-D3(BJ)": -0.16, "rev-vdW-DF2": -0.22, "RPBE": -0.25}], "agreement": {"margin": 0.03, "all methods but RPBE": {"on_each_member's_sign": {"agree": 2, "disagree": 0}, "on_each_pair's_order": {"agree": 1, "disagree": 0}}, "all methods": {"on_each_member's_sign": {"agree": 2, "disagree": 0}, "on_each_pair's_order": {"agree": 1, "disagree": 0}}, "HSE06-D3(BJ) against r²SCAN+rVV10": {"on_each_member's_sign": {"agree": 2, "disagree": 0}, "on_each_pair's_order": {"agree": 1, "disagree": 0}, "mean_difference": 0.095, "mean_absolute_difference_as_percent_of_the_mean_size": 21.3, "mean_absolute_difference_in_changes_between_members_as_percent_of_their_mean_size": 10.1}, "rev-vdW-DF2 against r²SCAN+rVV10": {"on_each_member's_sign": {"agree": 2, "disagree": 0}, "on_each_pair's_order": {"agree": 1, "disagree": 0}, "mean_difference": 0.025, "mean_absolute_difference_as_percent_of_the_mean_size": 7.9, "mean_absolute_difference_in_changes_between_members_as_percent_of_their_mean_size": 7.9}, "RPBE against r²SCAN+rVV10": {"on_each_member's_sign": {"agree": 2, "disagree": 0}, "on_each_pair's_order": {"agree": 1, "disagree": 0}, "mean_difference": 0.26, "mean_absolute_difference_as_percent_of_the_mean_size": 67.4, "mean_absolute_difference_in_changes_between_members_as_percent_of_their_mean_size": 67.4}}}]}